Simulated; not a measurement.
{"formula": "YbAgGe", "space_group": "P-62m", "property": "relaxed structure and ground state", "method": {"name": "PBE0", "program": "dft", "in_general": "The crystal is relaxed with density functional theory in a plane-wave PAW code, using PBE0, a hybrid functional with a quarter of exact exchange, with spin. DFT starts from a learned potential's guess (PET-MAD or PET-OMat) where that lies near the starting structure, and from the starting structure too where the guess goes far. A few collinear magnetic orders are tried wherever a moment survives, and the relaxation keeps the starting symmetry unless such an order lowers it. All this is at 0 K, for perfectly ordered crystals, without zero-point energy, spin–orbit coupling, a Hubbard U or long-range dispersion forces. Here r²SCAN relaxes each crystal first and searches its magnetic orders. PBE0 then relaxes it again on a coarser k-mesh, and its energy is corrected to the usual mesh by the change that r²SCAN shows between the two. In HSE06, where we tested it, that leaves an error of about 2 meV per atom in an insulator, and up to 20 in a metal. Where both functionals give a crystal no moments and a gap of over 0.15 eV, and r²SCAN shows that the coarser mesh displaces its structure, that is corrected in the same way."}, "notes": ["Yb's 4f electrons are in the valence. Functionals often place such levels poorly, and we haven't tested PBE0 on them.", "PBE0 began from r²SCAN's result, and ran on a coarser k-mesh. Its energy is corrected to the usual mesh by the change that r²SCAN shows between the two, which in a metal leaves it uncertain by 5 to 20 meV per atom."], "values": {"volume_Å3_per_atom": 21.55, "density_g_per_cm3": 9.08, "formation_energy_eV_per_atom": -0.404, "band_gap_eV": 0.0, "magnetic_order": "none"}, "structure": {"cell": {"a": 7.128, "c": 4.407}, "sites": [["Yb", "3f", 0.4265, 0, 0], ["Ag", "3g", 0.7603, 0, 0.5], ["Ge", "1a", 0, 0, 0], ["Ge", "2d", "1/3", "2/3", 0.5]], "relaxed_in": "PBE0", "starting_structure": "a measured one from the Crystallography Open Database", "before_relaxation": {"space_group": "P-62m", "cell": {"a": 7.052, "c": 4.139}, "sites": [["Yb", "3f", 0.4184, 0, 0], ["Ag", "3g", 0.7499, 0, 0.5], ["Ge", "1a", 0, 0, 0], ["Ge", "2d", "1/3", "2/3", 0.5]]}}, "measured": ["Measured at an unlisted temperature: a = 7.052 Å and c = 4.139 Å (Zeitschrift für Kristallographie 212, 58, 1997; COD 8103393). The relaxed volume is 8.8% larger. In the measured cell, the relaxed fractional coordinates put every atom within 0.08 Å of its measured place."], "notes_on_the_results": {"notes": ["Relaxed YbAgGe: space group P-62m, 9 atoms in the primitive cell, 21.55 Å³ per atom, 9.08 g/cm³", "Neighbours: Yb has 5 Ge (1 at 3.04 and 4 at 3.06 Å), 6 Ag (2 at 3.24 and 4 at 3.44 Å) and 4 Yb at 3.68 Å. Ag has 4 Ge (2 at 2.77 and 2 at 2.79 Å), 2 Ag at 2.96 Å and 6 Yb (2 at 3.24 and 4 at 3.44 Å). Ge1 has 6 Ag at 2.79 Å and 3 Yb at 3.04 Å. Ge2 has 3 Ag at 2.77 Å and 6 Yb at 3.06 Å.", "Formation energy: −0.404 eV per atom, from fcc Yb (space group Fm-3m), fcc Ag (space group Fm-3m) and Ge (space group Fd-3m).", "Magnetism: no moments. r²SCAN gives moments, which didn't survive in PBE0. Weak ones can be lost as a run starts, so that isn't certain.", "r²SCAN had relaxed the crystal to 20.61 Å³ per atom.", "Band gap (PBE0): none, so it is a metal."]}, "run_times": {"this_calculation": ["r²SCAN single point, 13 runs: from 14 s (9 atoms, 96 k-points) to 7.1 min (9 atoms, 576 k-points, spin-polarised) on 4 vCPUs, summing to 36 min.", "r²SCAN single point, 4 runs (spin-polarised): from 1.9 min (18 atoms, 162 k-points, light settings) to 7.0 min (9 atoms, 576 k-points) on 16 vCPUs, summing to 18 min.", "r²SCAN single point (18 atoms, 288 k-points, spin-polarised): 10 min on 32 vCPUs (AMD EPYC).", "r²SCAN relaxation (9 atoms, 225 k-points, spin-polarised, 6 steps): 74 s on 16 vCPUs (AMD EPYC).", "r²SCAN single point, with its SCF unconverged (18 atoms, 288 k-points, spin-polarised): 5.1 min on 16 vCPUs (AMD EPYC).", "PBE0 single point, 5 runs (9 atoms, 96 k-points): from 2.3 min to 5.3 min (both of those: spin-polarised) on 16 vCPUs, summing to 18 min.", "PBE0 relaxation (9 atoms, 96 k-points, 5 steps): 3.7 min on 16 vCPUs (AMD EPYC).", "Together these used 20 vCPU-hours."]}}